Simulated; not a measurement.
{"formula": "Cs2MnFe(CN)6", "space_group": "Fm-3m", "property": "orbital make-up of the electronic states", "method": {"name": "r²SCAN, with Löwdin's projections of the states", "program": "our DFT code", "known_error": "In our tests on 61 crystals, our DFT code and VASP agreed within 0.05 eV on a centre and 1 point on a share nine times in ten, but another choice of orbitals often changes a share by 10 to 60% of itself, and typically moves a centre by 0.1 eV, or by 0.3 for an early metal's d and 0.7 for a metal's p."}, "notes": ["Our DFT code projects the states on free atoms' orbitals, made orthogonal by Löwdin's method, and our own script averages over energy, so counts and shares are approximate.", "A shell's centre is the mean energy of the middle 80% of its filled states, over all its element's atoms, and its marks are the means around their 10% and 90% points. Its count includes its share of the bonds, so a formally empty shell has one too.", "What a shell has below the lowest energy that is counted, as in the 2s bands of N, O and F, is left out, so its count can be short.", "Energies are from the valence-band top, and states are counted down to −12 eV, or −17 for Cs 5p. A shell may have gaps between its marks, so its centre is a mean and needn't be a level. Weight in a distant band can pull a mark far out, and the centre too.", "The shares of the highest filled and the lowest empty state are means over any states that are degenerate with them. Those within 0.3 eV can differ, since a flatter band nearby can outweigh that state.", "The rest of the states lies in shells that aren't named, such as most elements' outer s, or in no orbital, as between the atoms. Most metals' empty p shells aren't projected on, so their neighbours' counts and shares take in part of that weight.", "The empty d shell of Cs isn't projected on, so the other atoms' shares take in part of that weight.", "These states are calculated without spin–orbit coupling, which would split Cs 5p.", "The remaining notes are on the crystal's structure and ground state.", "r²SCAN can choose the wrong magnetic order, or give one to a crystal that really has none."], "caution": "The crystal's structure or ground state is in some doubt; see the notes after the results.", "values": {"filled_shells": {"Cs 5p": {"electrons_per_atom": 6.0, "centre_eV": -8.64, "lower_mark_eV": -8.7, "upper_mark_eV": -8.4}, "Mn 3d": {"electrons_per_atom": 5.2, "centre_eV": -1.72, "lower_mark_eV": -5.4, "upper_mark_eV": 0.0}, "Fe 3d": {"electrons_per_atom": 6.8, "centre_eV": -2.32, "lower_mark_eV": -5.9, "upper_mark_eV": -0.9}, "C 2p": {"electrons_per_atom": 2.5, "centre_eV": -4.78, "lower_mark_eV": -7.7, "upper_mark_eV": -3.3}, "N 2p": {"electrons_per_atom": 3.8, "centre_eV": -4.58, "lower_mark_eV": -7.3, "upper_mark_eV": -2.4}}, "shares_within_0.3_eV_of_the_valence_band_top_percent": {"Mn 3d": 70, "N 2p": 13, "C 2p": 2, "Fe 3d": 1, "the rest": 14}, "shares_within_0.3_eV_of_the_conduction_band_bottom_percent": {"Mn 3d": 55, "C 2p": 27, "N 2p": 8, "Fe 3d": 5, "the rest": 5}, "shares_of_the_highest_filled_state_percent": {"Mn 3d": 68, "N 2p": 15, "C 2p": 3, "the rest": 14}, "shares_of_the_lowest_empty_state_percent": {"Mn 3d": 46, "C 2p": 26, "Fe 3d": 15, "N 2p": 8, "the rest": 6}, "other_spins_edge_below_the_valence_band_top_eV": 0.84, "other_spins_edge_above_the_conduction_band_bottom_eV": 0.87, "top_and_bottom_have_opposite_spins": true}, "structure": {"cell": {"a": 10.488}, "sites": [["Cs", "8c", 0.25, 0.25, 0.25], ["Mn", "4a", 0, 0, 0], ["Fe", "4b", 0.5, 0.5, 0.5], ["C", "24e", 0.3211, 0, 0], ["N", "24e", 0.2096, 0, 0]], "relaxed_in": "r²SCAN", "starting_structure": "a calculated one from the Materials Project"}, "ground_state": {"method": "r²SCAN", "program": "our DFT code", "energy_above_hull_meV_per_atom": 0, "magnetic_order": "ferromagnetic"}, "notes_on_the_results": {"notes": ["The highest energy at which Cs 5p holds most of the states is −8.51 eV, and the next band begins 0.15 eV above that.", "The remaining notes are on the crystal's structure and ground state.", "The spins lie 7.4 Å or more apart and hardly couple, so they would be paramagnetic at all but the lowest temperatures.", "Without a U, the gap in r²SCAN of a compound with moments on an open d shell can be several times too narrow."]}, "run_times": {"this_property": ["Our DFT code, r²SCAN single point with density of states (16 atoms, 4×4×4 k-mesh, 9×9×9 k-mesh for the density of states, spin-polarised): 17 s on 16 vCPUs (AMD EPYC)."]}}